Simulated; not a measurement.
{"formula": "CaSi2", "space_group": "P-3m1", "property": "Seebeck coefficient against doping and temperature", "of": {"carriers": "electrons"}, "method": {"name": "Boltzmann equation at a constant relaxation time, on r²SCAN's bands with spin–orbit coupling", "program": "The DFT code and BoltzTraP2 26.3.1", "known_error": "In our tests on six undoped semimetals at 300 K, it had the wrong sign in four, and missed the measured coefficients by 9 to 177 μV/K. In later tests with the DFT code on ScAs and WSi₂, whose bands overlap by over 1 eV, it had the right signs, and missed their small coefficients by up to 7 μV/K. Our only test on a doped crystal whose bands overlap by over 0.1 eV in r²SCAN was Cu₃SbSe₄, which is really a semiconductor, and there it missed measured coefficients by up to 340 μV/K."}, "notes": ["Each mass is that of one parabolic band with as many electrons and the same conductivity or Seebeck coefficient. Those are of the electrons alone, and count the undoped crystal's own among them.", "The values without an axis are for grains of all orientations side by side.", "While one sign of carrier conducts, the coefficient depends on how the relaxation time changes with energy, and not on its length. The second set of values has scattering in proportion to the density of states, which in doped crystals missed measurements by more, nearly always falling short, and sometimes had the wrong sign. Among undoped semimetals it had the measured sign in CoSi, NbP, NbAs, TaAs and ScAs, but on r²SCAN's bands not in Fe₂VAl.", "Doping only moves the Fermi level in the static crystal's bands, which is crude at 10²¹ per cm³. Phonon drag and polarons are left out, and whether the crystal can be so doped or so heated isn't calculated.", "The remaining notes are on the crystal's structure and ground state.", "A real form can lie above another if it is made at high pressure or temperature. DFT can also misrank two forms, as r²SCAN puts rutile above anatase, and hcp Co above bcc."], "caution": "Some of these results are doubtful; see the notes after them.", "structure": {"cell": {"a": 3.882, "c": 4.921}, "sites": [["Ca", "1a", 0, 0, 0], ["Si", "2d", "1/3", "2/3", 0.4149]], "relaxed_in": "r²SCAN", "starting_structure": "a calculated one from the Materials Project"}, "values": {"net_doping_per_cm3": [1e+18, 1e+19, 1e+20, 1e+21], "seebeck_coefficient_microvolt_per_K": {"300 K": [-11, -11, -11, -12], "600 K": [-22, -22, -22, -23], "900 K": [-31, -31, -32, -34]}, "seebeck_coefficient_with_scattering_by_density_of_states_microvolt_per_K": {"300 K": [-5, -5, -5, -6], "600 K": [-10, -10, -11, -10], "900 K": [-14, -14, -14, -14]}, "seebeck_coefficient_by_axis_microvolt_per_K": {"a": {"300 K": [-15, -15, -15, -15], "600 K": [-30, -30, -30, -29], "900 K": [-43, -43, -43, -42]}, "c": {"300 K": [6, 6, 6, 2], "600 K": [7, 7, 7, 5], "900 K": [12, 12, 12, 9]}}, "conductivity_over_relaxation_time_1e18_per_ohm_m_s": {"300 K": [180, 180, 190, 220], "600 K": [180, 180, 190, 220], "900 K": [190, 190, 190, 230]}, "conductivity_over_relaxation_time_by_axis_1e18_per_ohm_m_s": {"a": {"300 K": [210, 210, 220, 280], "600 K": [220, 220, 220, 280], "900 K": [220, 220, 220, 280]}, "c": {"300 K": [120, 120, 120, 110], "600 K": [120, 120, 120, 110], "900 K": [120, 120, 120, 110]}}, "undoped_seebeck_coefficient_microvolt_per_K": {"300 K": -11, "600 K": -22, "900 K": -31}, "undoped_seebeck_coefficient_with_scattering_by_density_of_states_microvolt_per_K": {"300 K": -5, "600 K": -10, "900 K": -14}, "undoped_seebeck_coefficient_by_axis_microvolt_per_K": {"a": {"300 K": -15, "600 K": -30, "900 K": -43}, "c": {"300 K": 6, "600 K": 7, "900 K": 12}}, "undoped_conductivity_over_relaxation_time_1e18_per_ohm_m_s": {"300 K": 180, "600 K": 180, "900 K": 190}, "undoped_conductivity_over_relaxation_time_by_axis_1e18_per_ohm_m_s": {"a": {"300 K": 210, "600 K": 220, "900 K": 220}, "c": {"300 K": 120, "600 K": 120, "900 K": 120}}, "undoped_carriers_of_each_sign_per_cm3": {"300 K": 1.2e+21, "600 K": 1.2e+21, "900 K": 1.2e+21}, "fermi_level_above_the_conduction_band_bottom_eV": {"300 K": [0.44, 0.45, 0.46, 0.57], "600 K": [0.44, 0.44, 0.46, 0.57], "900 K": [0.44, 0.44, 0.45, 0.57]}, "conductivity_mass_in_electron_masses": {"300 K": [0.3, 0.3, 0.3, 0.32], "600 K": [0.3, 0.3, 0.31, 0.32], "900 K": [0.31, 0.31, 0.31, 0.33]}, "seebeck_mass_in_electron_masses": {"300 K": [0.97, 0.97, 0.97, 1.0], "600 K": [0.97, 0.97, 0.98, 1.0], "900 K": [0.99, 0.99, 0.99, 1.0]}, "highest_power_factor_over_relaxation_time_1e10_W_per_m_K2_s": {"300 K": 3.1, "600 K": 12, "900 K": 25}, "doping_at_that_power_factor_per_cm3": {"300 K": 1e+21, "600 K": 1e+21, "900 K": 1e+21}, "seebeck_coefficient_at_that_power_factor_microvolt_per_K": {"300 K": -12, "600 K": -23, "900 K": -34}, "overlap_of_these_bands_eV": 1.34}, "ground_state": {"method": "r²SCAN", "program": "dft", "energy_above_hull_meV_per_atom": 20, "magnetic_order": "none"}, "notes_on_the_results": {"notes": ["The undoped crystal's own electrons and holes change the coefficient by 10 μV/K or more up to 10²¹ per cm³ at 300 K, up to 10²¹ at 600 K and up to 10²¹ at 900 K, and the second set's often at heavier doping and lower temperature too. Those values hang on the overlap, and on giving electrons and holes the same relaxation time. r²SCAN can close a real gap.", "The bands have an overlap of 1.34 eV, against an overlap of 1.33 eV without spin–orbit coupling. A narrow gap or an overlap can change much with the method, and these results with it.", "Within 0.3 eV of their bottom, the conduction bands have minima at M (3 valleys). Valleys with a barrier of under 15 meV between them count as one.", "BoltzTraP2 interpolated the bands from 593 k-points that symmetry leaves distinct, and misses further points in and around the overlap by about 5 meV.", "If the real crystal has a gap, even HSE06 may leave it too narrow or closed, since the structure was relaxed without one, which can move the bonds that set it.", "The undoped values hang on the overlap, and the coefficient above all on the assumption that electrons and holes have the same relaxation time.", "The highest power factor is sought among the dopings of 10¹⁷ to 10²¹ per cm³ that give the coefficient the carriers' own sign, and leave the Fermi level within 0.5 eV of the overlap. At 300, 600 and 900 K it is still rising at one of those limits. At 300, 600 and 900 K its coefficient is under 100 μV/K in size, so the carriers' own conduction of heat would leave a poor thermoelectric.", "The remaining notes are on the crystal's structure and ground state.", "The crystal lies 20 meV per atom above another structure of this formula, one from the Materials Project in space group R-3m."]}, "run_times": {"this_property": ["r²SCAN+SOC single point with band energies, 3 runs (3 atoms, 972 k-points): from 7 s (bands at 94 k-points) to 10 s (bands at 287 k-points) on 16 vCPUs (AMD EPYC), summing to 25 s.", "BoltzTraP2, band interpolation and Boltzmann transport (3 atoms, 7 bands, 593 irreducible k-points): 11 s on 4 vCPUs (AMD EPYC).", "BoltzTraP2, band interpolation and search for valleys (3 atoms, 7 bands, 593 irreducible k-points): 9 s on 4 vCPUs (AMD EPYC).", "Together these used 8.0 vCPU-minutes."]}}